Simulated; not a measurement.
{"formula": "Sc2S2IBr", "space_group": "Pmm2", "property": "spin–orbit splittings at the band edges", "method": {"name": "r²SCAN with spin–orbit coupling", "program": "dft", "known_error": "In our tests on 11 semiconductors with no atom heavier than tellurium, r²SCAN's split-off energies were typically 5% under the measured ones (in Carrier and Wei, arXiv:cond-mat/0403409), while its gaps are usually too narrow, and its spin splittings have had only one test against measurement (Sakano et al., arXiv:1205.3005)."}, "notes": ["The bands, and so the gap, were made self-consistent with spin–orbit coupling, with no atom moved.", "Coordinates of k are in the reciprocal axes of the conventional cell.", "The remaining notes are on the crystal's structure and ground state.", "The gap in r²SCAN+rVV10 is typically 20 to 30% too narrow, by our tests.", "With spin–orbit coupling a gap in r²SCAN+rVV10 is usually too narrow, so it needn't be nearer the real one than the gap without."], "caution": "Some of these results are doubtful; see the notes after them.", "structure": {"cell": {"a": 3.828, "b": 5.082, "c": 8.449}, "sites": [["Sc", "1a", 0, 0, 0], ["Sc", "1d", 0.5, 0.5, 0.2396], ["S", "1b", 0, 0.5, 0.0358], ["S", "1c", 0.5, 0, 0.2048], ["I", "1b", 0, 0.5, 0.4912], ["Br", "1c", 0.5, 0, 0.7801]], "relaxed_in": "r²SCAN+rVV10", "starting_structure": "a calculated one from the Open Quantum Materials Database"}, "values": {"r²SCAN_gap_without_the_coupling_eV": 2.03, "r²SCAN_gap_with_the_coupling_eV": 1.92, "valence_top_at": "Γ", "conduction_bottom_at": "near k = (0.5, 0.08, 0)", "valence_spin_splitting_meV": 0, "valence_spin_splitting_coefficient_α_eV_Å": "under 0.05", "conduction_spin_splitting_meV": 4}, "ground_state": {"method": "r²SCAN+rVV10", "program": "dft", "energy_above_hull_meV_per_atom": 3, "magnetic_order": "none"}, "notes_on_the_results": {"notes": ["Without the coupling, the valence edge at Γ has three levels within 473 meV. With it, the second pair of levels there lies 353 meV lower than the first, and the third 763 meV lower. The closest fit to one threefold level has a split-off energy of 490 meV. That doesn't count as a value, since levels so far apart may be unrelated, and fit by chance.", "Without the coupling, the conduction edge isn't a threefold level that lies clear of the other bands, so it gets no split-off energy.", "Spins at the valence edge: the band's two branches lie within 1 meV of each other. Near Γ they have no splitting that is linear in k, or one with a coefficient under 0.05 eV Å. The fit gives about 0.030, which is too small to be resolved here.", "Spins at the conduction edge: the band's two branches lie 4.1 meV apart. The edge lies 0.103 Å⁻¹ from the zone-boundary point k = (0.5, 0, 0), where time reversal makes them meet, and 17 meV lower than the band there. That is more than the splitting, so the edge has been moved by something else, and no linear coefficient describes it."]}, "run_times": {"this_property": ["r²SCAN single point, 2 runs (6 atoms): 5 s (60 k-points) and 9 s (240 k-points) on 4 vCPUs (AMD EPYC).", "r²SCAN single point with band energies, 3 runs (6 atoms, 60 k-points): from 7 s (bands at 25 k-points) to 10 s (bands at 91 k-points) on 4 vCPUs (AMD EPYC), summing to 24 s.", "r²SCAN+SOC single point with band energies (6 atoms, 60 k-points, with a search for the band edges over many further k-points): 13 s on 16 vCPUs (AMD EPYC).", "Together these used 6.0 vCPU-minutes."]}}